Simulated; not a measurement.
{"material": "Ce(001) on Mo₂B(101) (CuAl₂ structure)", "family": "metal films on borides", "design": {"metal": "Ce(001)", "substrate": "Mo2B(101)"}, "method": "The DFT code. r²SCAN+rVV10 with PAW at 450 eV, with spin where the film is Fe, Co, Ni or Cr. A film of four planes (six for Ga, Sb and Bi) is strained to share a cell with the ceramic's slab, usually of up to 140 atoms. PET-MAD picks the best of 16 placings, and DFT relaxes the ceramic's upper half and the film's two nearest planes, with the rest of the film rigid. Each material's crystal and surface energy were calculated once beforehand, and aren't among a design's timed runs.", "check_against_measurements": {"summary": "The work of adhesion was compared with published wetting, mostly read at second hand (Samsonov 1973, Passerone 2006 and 2007, and others). Nearly all is of liquid drops, whose works were divided by 0.78, the median ratio of the liquids' measured tensions to the calculated surface energies. On 18 pairs, changes were 1.21 J/m² off, against 1.36 for predicting none. All 18 were calculated to wet fully, though 13 were measured at over 90°, perhaps on oxidised faces. Each value is then twice the metal's surface energy, whatever the substrate. With one disputed pair, Cu on TiB₂, the method is no better than predicting no change. The height is unchecked. Those pairs are all on TiB₂, ZrB₂ and HfB₂, so the other borides are unchecked, as are films of Sb, Bi and compounds.", "properties": {"work of adhesion": {"bar": "missed, with an error in a change of 1.21 J/m² where at most 0.45 was allowed, and 55% of signs right where 80% were needed", "least_change_taken_as_resolved": "1.3 J/m²"}}}, "no_result": "A structure did not settle.", "run_times": ["search of a film's placings with PET-MAD (104 atoms): 73 s on 16 vCPUs (AMD EPYC).", "r²SCAN+rVV10 relaxation of a slab, 8 runs (32 to 104 atoms): 1,659 to 6,132 s each on 16 vCPUs (AMD EPYC, Intel Xeon).", "r²SCAN+rVV10 relaxation of a slab (72 atoms): 73 s on 16 vCPUs (AMD EPYC)."]}